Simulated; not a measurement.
{"formula": "La11Ir4In9", "space_group": "Cmmm", "property": "relaxed structure and formation energy", "method": {"name": "r²SCAN", "program": "dft", "known_error": "On alloys and other crystals with few anions or none in our tests, it missed measured formation enthalpies by 0.05 eV per atom and volumes by 1.5% on average. Its competing phases and elements may have used any of our builds. Put on one zero, their energies agreed within 0.13 meV per atom in nine of ten, but about one magnetic run in fifty ended in another state."}, "notes": ["A learned potential took the relaxation's first steps, and DFT finished it. No distortion of lower symmetry was looked for, except any that an order of spins or orbitals brings, so the crystal may be unstable against one.", "The values with spin–orbit coupling rest on a further run, with no atom moved. All the others leave it out.", "The hull is built from a list of measured and predicted phases of these elements, in the same method. Most of those were relaxed by a learned potential and then loosely by DFT, which in a few left the potential's cell as it was.", "In our tests the cohesive energies of 22 transition metals missed by 0.4 eV per atom on average, and a compound carries its elements' errors in proportion.", "The states at the Fermi level are averaged over about 0.1 eV.", "A label such as La1 counts that element's sites, in the structure's order.", "The formation energy is relative to double hcp La, fcc Ir and tetragonal In.", "Our list of phases has no other structure of this formula, so none was compared."], "values": {"formation_energy_eV_per_atom": -0.75, "energy_above_hull_meV_per_atom": 0, "cohesive_energy_eV_per_atom": 4.64, "band_gap_eV": 0.0, "states_at_fermi_level_per_eV_per_atom": 0.67, "unenhanced_sommerfeld_coefficient_mJ_per_K2_per_mol_of_atoms": 1.58, "density_g_per_cm3": 8.25, "volume_Å3_per_atom": 27.92, "magnetic_order": "none", "formation_energy_with_spin_orbit_eV_per_atom": -0.742, "band_gap_with_spin_orbit_eV": 0.0, "states_at_fermi_level_with_spin_orbit_per_eV_per_atom": 0.66, "dimensions_of_bonding": 3, "is_polar": false, "nearest_neighbours_Å": {"La–Ir": 2.84, "Ir–In": 3.01, "La–In": 3.35}, "neighbours": {"La1": "8 In at 3.38 Å and 4 La (2 at 3.66 and 2 at 3.94 Å) [cuboctahedron]", "La2": "4 Ir at 3.08 Å, 6 In (2 at 3.44 and 4 at 3.52 Å) and 6 La (4 at 3.94 and 2 at 3.96 Å)", "La3": "8 In (4 at 3.39 and 4 at 3.68 Å) and 5 La (1 at 3.66, 2 at 3.76 and 2 at 3.94 Å)", "La4": "4 Ir at 3.13 Å, 6 In (2 at 3.41 and 4 at 3.51 Å) and 6 La (2 at 3.94, 2 at 3.95 and 2 at 3.96 Å)", "La5": "2 Ir at 2.84 Å (88° apart), 6 In (2 at 3.35, 2 at 3.36 and 2 at 3.69 Å) and 6 La at 3.63 to 3.95 Å", "Ir": "6 La (2 at 2.84, 2 at 3.08 and 2 at 3.13 Å) and 3 In (1 at 3.01, 1 at 3.07 and 1 at 3.34 Å)", "In1": "4 Ir at 3.34 Å and 8 La (4 at 3.41 and 4 at 3.44 Å)", "In2 and In3": "1 In at 3.02 to 3.08 Å, 1 Ir at 3.01 to 3.07 Å and 8 La at 3.35 to 3.69 Å"}, "shortest_distances_of_other_pairs_Å": {"Ir–Ir": 3.94}, "lowest_mixture_of_other_formulas": [{"formula": "La2IrIn", "space_group": "Cmcm", "share_of_atoms": 0.667, "formation_energy_eV_per_atom": -0.749, "structure_is_from": "Alexandria"}, {"formula": "La3In5", "space_group": "Cmcm", "share_of_atoms": 0.333, "formation_energy_eV_per_atom": -0.686, "structure_is_by_analogy": true}], "energy_above_that_mixture_meV_per_atom": -22}, "structure": {"cell": {"a": 15.131, "b": 22.495, "c": 3.937}, "sites": [["La", "2a", 0, 0, 0], ["La", "4g", 0.3138, 0, 0], ["La", "4i", 0, 0.1628, 0], ["La", "4i", 0, 0.3761, 0], ["La", "8p", 0.2481, 0.1693, 0], ["Ir", "8q", 0.1579, 0.3964, 0.5], ["In", "2c", 0.5, 0, 0.5], ["In", "8q", 0.0997, 0.2658, 0.5], ["In", "8q", 0.1503, 0.0685, 0.5]], "relaxed_in": "r²SCAN", "before_relaxation": {"source": "a calculated one from the Alexandria database", "space_group": "Cmmm", "cell": {"a": 15.173, "b": 22.572, "c": 3.916}, "sites": [["La", "2a", 0, 0, 0], ["La", "4g", 0.3135, 0, 0], ["La", "4i", 0, 0.1617, 0], ["La", "4i", 0, 0.3751, 0], ["La", "8p", 0.2484, 0.1696, 0], ["Ir", "8q", 0.1555, 0.3976, 0.5], ["In", "2c", 0.5, 0, 0.5], ["In", "8q", 0.101, 0.2641, 0.5], ["In", "8q", 0.149, 0.0695, 0.5]]}}, "notes_on_the_results": {"notes": ["The relaxed crystal is itself among the listed phases, one from Alexandria.", "No lower state came from starting with parallel spins."]}, "run_times": {"relaxation_and_ground_state": ["The learned potential PET-MAD, first guess at the structure, which DFT may not use (24 atoms): 12 s on 4 vCPUs (AMD EPYC).", "r²SCAN single point (24 atoms, 18 k-points, spin-polarised): 1.8 min on 4 vCPUs (Intel Xeon).", "r²SCAN single point, 4 runs (24 atoms): from 12 s (56 k-points, light settings) to 60 s (56 k-points, spin-polarised, light settings) on 16 vCPUs, summing to 1.9 min.", "r²SCAN relaxation (24 atoms, 64 k-points, 5 steps): 39 s on 16 vCPUs (Intel Xeon).", "r²SCAN single point with band energies (24 atoms, 90 k-points, bands at 88 k-points): 1.8 min on 16 vCPUs (Intel Xeon).", "r²SCAN single point with density of states (24 atoms, 32 k-points, 256-point k-mesh for the density of states): 58 s on 16 vCPUs (Intel Xeon).", "r²SCAN+SOC single point with density of states (24 atoms, 32 k-points, 256-point k-mesh for the density of states): 2.4 min on 16 vCPUs (Intel Xeon).", "Together these used 2.2 vCPU-hours."]}}